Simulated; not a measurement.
{"material": "amorphous B₆₇Ca₃₃ oxide", "nominal_atomic_percent": {"B": 28.69, "Ca": 14.13, "O": 57.17}, "how_its_cells_were_made": "The learned potential PET-MAD-S 1.6 cooled 6 melts of about 99 atoms (starting temperature 2500 to 2900 K) at 68 to 80 K/ps, with its pressure corrected to DFT's, to 45% of their starting temperature, and then to 300 K in a few ps. VASP, in r²SCAN+rVV10 without spin, then relaxed each glass's atoms and volume at 0 K. Springs kept the hot anions from pairing. So fast a quench leaves more disorder than a real glass has, and the composition may really crystallise or unmix.", "cell": "Number 1 of 6. One cell's values scatter about the glass's.", "atoms_in_the_cell": {"B": 28, "Ca": 14, "O": 56}, "structure": {"method": "A learned potential's quench, last relaxed in r²SCAN+rVV10 by our DFT code.", "cubic_cell_side_angstrom": 10.346, "positions_angstrom": {"B": [[6.43, 9.36, 7.1], [1.35, 9.37, 5.65], [7.89, 7.93, 8.5], [1.25, 2.59, 2.64], [3.83, 9.89, 8.53], [9.37, 0.19, 1.93], [8.36, 8.26, 1.67], [7.81, 1.84, 3.1], [9.75, 6.34, 0.74], [0.11, 4.64, 8.02], [9.41, 3.61, 3.2], [8.08, 3.15, 5.23], [0.59, 0.31, 3.61], [3.18, 7.66, 3.59], [3.64, 10.11, 2.3], [5.86, 4.12, 5.16], [5.42, 7.08, 7.29], [5.47, 3.17, 0.22], [8.48, 2.95, 7.65], [5.41, 1.55, 2.19], [3.33, 7.36, 8.77], [7.31, 7.75, 3.68], [2.61, 1.0, 6.7], [1.62, 5.69, 9.72], [3.68, 3.24, 5.69], [0.06, 0.53, 10.13], [3.86, 6.06, 0.43], [0.46, 1.0, 7.81]], "Ca": [[2.5, 6.27, 6.22], [8.44, 0.1, 5.54], [7.18, 5.47, 9.2], [8.5, 6.05, 6.09], [2.95, 1.88, 10.23], [1.53, 8.38, 1.33], [0.5, 8.32, 8.24], [3.41, 4.66, 2.75], [5.62, 8.78, 0.46], [8.82, 3.09, 0.1], [0.75, 3.19, 5.48], [4.8, 9.53, 4.94], [6.9, 5.25, 2.28], [5.48, 1.86, 7.73]], "O": [[8.83, 5.38, 0.6], [3.85, 7.41, 4.71], [8.86, 2.54, 6.37], [3.51, 1.9, 5.98], [2.76, 5.24, 0.2], [1.36, 1.71, 7.0], [0.33, 9.99, 2.44], [0.68, 6.46, 0.23], [0.51, 9.64, 10.06], [9.12, 4.12, 8.2], [7.11, 7.72, 9.59], [7.77, 6.57, 4.08], [5.42, 8.43, 6.92], [8.88, 0.88, 3.11], [4.92, 3.69, 6.12], [4.6, 0.63, 2.88], [7.64, 9.02, 7.64], [1.16, 8.11, 6.04], [4.83, 5.74, 1.29], [7.15, 4.12, 5.72], [4.21, 6.65, 7.81], [6.28, 0.19, 6.46], [5.02, 10.08, 9.11], [0.39, 1.49, 9.14], [7.14, 7.74, 2.15], [10.11, 10.32, 7.37], [4.84, 2.44, 1.32], [2.79, 4.06, 5.08], [2.5, 10.12, 5.95], [0.44, 5.07, 6.79], [8.39, 3.15, 2.44], [9.49, 7.49, 1.53], [0.41, 9.98, 4.78], [2.27, 2.68, 1.85], [8.92, 7.1, 8.18], [6.73, 1.42, 2.29], [3.21, 9.11, 3.19], [2.06, 6.63, 8.67], [9.69, 1.1, 0.82], [3.05, 8.76, 8.43], [3.9, 7.3, 10.12], [7.03, 8.88, 4.34], [5.52, 4.37, 3.9], [7.48, 2.12, 4.47], [2.47, 6.83, 2.82], [4.74, 3.08, 9.44], [8.41, 9.58, 1.46], [3.25, 0.74, 8.03], [0.37, 3.68, 2.76], [9.17, 3.92, 4.5], [6.64, 3.82, 0.39], [6.47, 6.29, 7.17], [1.08, 1.61, 3.65], [3.28, 10.13, 1.03], [0.88, 4.57, 9.14], [7.61, 2.38, 8.44]]}}, "density": {"method": "The volume that VASP's r²SCAN+rVV10 gave after the learned potential's quench.", "known_error": "It was 4% from the measured density (root mean square) in 45 oxide glasses and dense films.", "g_per_cm3": 2.64}, "thermal_conductivity": {"method": "Calculated by the harmonic theory of Allen and Feldman, in r²SCAN+rVV10 without spin, by our plane-wave PAW DFT code. That relaxed the cell's atoms again at its volume, to 0.003 eV/Å, and found its force constants by perturbation theory, at 500 eV and Γ. They were interpolated to 4×4×4 wavevectors, with the long-ranged forces of the Born charges. A mode's diffusivity sums its couplings to the others by the heat flux, and we gave that sum's delta function a Gaussian's standard deviation of 1.7 meV, which is four spacings of the lower half of the modes. The modes have Bose–Einstein statistics, and the structure is frozen at every temperature. Anharmonicity, the long free paths of sound waves, any electrons' heat and a film's interfaces are left out.", "known_error": "It usually reads low, and it failed its check on films. For about 55 bulk oxide glasses at room temperature, it gave a median 0.8 of the measured value, and 0.65 to 1.1 for eight in ten. About a quarter of those were measured as diffusivities, which we multiplied by our own heat capacities. For 19 oxide and nitride films the median was 0.8 too, but that range was 0.5 to 1.6, and it predicted the changes between one laboratory's films no better than assuming none. In–Zn and In–Ga–Zn oxides read 0.45 to 0.75, and no oxide of Hf or Zr could be checked. Other temperatures are nearly unchecked, and the cold values can be much lower still, as Si₃N₄'s was at 100 K.", "cautions": ["Some of these results are doubtful; see the notes after them."], "at_300_k_w_per_m_k": 0.769, "along_x_y_and_z_at_300_k_w_per_m_k": [0.841, 0.66, 0.806], "by_temperature_w_per_m_k": {"100 K": 0.426, "150 K": 0.562, "200 K": 0.652, "250 K": 0.717, "300 K": 0.769, "400 K": 0.844, "500 K": 0.896, "600 K": 0.933}, "notes_on_the_results": {"cautions": ["In this cell, some interpolated modes away from Γ are imaginary, and are left out."]}}, "dielectric_response": {"method": "Perturbation theory in r²SCAN+rVV10 by our DFT code, on a shifted 2×2×2 mesh, with the ions' part from the harmonic modes at Γ. One soft mode can dominate that part in a cell.", "known_error": "These weren't themselves checked against measurements. In 356 oxide cells both constants were a median 2% above those of a method in VASP, whose static constant erred by about 25% against measured oxides. That one was 1.6 to 1.8 times too high for five of nine films with much La or Zr, and only 0.4 to 0.6 of the four highest measured constants, those of Nb₂O₅, SrTa₂O₆, LaLuO₃ and a bismuth borate.", "electronic_dielectric_constant": 2.67, "static_dielectric_constant": 7.45, "mean_born_charges_e": {"B": 2.22, "Ca": 2.39, "O": -1.71}}, "run_times": ["r²SCAN+rVV10 relaxation, perturbation theory with a field and Allen–Feldman sums in our DFT code (98 atoms): 325 s on 16 vCPUs (AMD EPYC)."]}